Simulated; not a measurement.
{"formula": "ScPt2Si", "space_group": "Cmcm", "property": "Seebeck coefficient against doping and temperature", "of": {"carriers": "holes"}, "method": {"name": "Boltzmann equation at a constant relaxation time, on r²SCAN's bands with spin–orbit coupling", "program": "The DFT code and BoltzTraP2 26.3.1", "known_error": "In our tests on six undoped semimetals at 300 K, it had the wrong sign in four, and missed the measured coefficients by 9 to 177 μV/K. In later tests with the DFT code on ScAs and WSi₂, whose bands overlap by over 1 eV, it had the right signs, and missed their small coefficients by up to 7 μV/K. Our only test on a doped crystal whose bands overlap by over 0.1 eV in r²SCAN was Cu₃SbSe₄, which is really a semiconductor, and there it missed measured coefficients by up to 340 μV/K."}, "notes": ["Each mass is that of one parabolic band with as many holes and the same conductivity or Seebeck coefficient. Those are of the holes alone, and count the undoped crystal's own among them.", "The values without an axis are for grains of all orientations side by side.", "While one sign of carrier conducts, the coefficient depends on how the relaxation time changes with energy, and not on its length. The second set of values has scattering in proportion to the density of states, which in doped crystals missed measurements by more, nearly always falling short, and sometimes had the wrong sign. Among undoped semimetals it had the measured sign in CoSi, NbP, NbAs, TaAs and ScAs, but on r²SCAN's bands not in Fe₂VAl.", "Doping only moves the Fermi level in the static crystal's bands, which is crude at 10²¹ per cm³. Phonon drag and polarons are left out, and whether the crystal can be so doped or so heated isn't calculated."], "caution": "Some of these results are doubtful; see the notes after them.", "values": {"net_doping_per_cm3": [1e+18, 1e+19, 1e+20, 1e+21], "seebeck_coefficient_microvolt_per_K": {"300 K": [4, 4, 4, 3], "600 K": [6, 6, 6, 5], "900 K": [7, 7, 7, 7]}, "seebeck_coefficient_with_scattering_by_density_of_states_microvolt_per_K": {"300 K": [6, 6, 7, 7], "600 K": [14, 14, 13, 9], "900 K": [16, 16, 16, 11]}, "seebeck_coefficient_by_axis_microvolt_per_K": {"a": {"300 K": [5, 5, 5, 3], "600 K": [8, 8, 8, 5], "900 K": [9, 9, 9, 7]}, "b": {"300 K": [7, 7, 7, 7], "600 K": [16, 16, 15, 13], "900 K": [23, 23, 23, 19]}, "c": {"300 K": [-3, -3, -3, -1], "600 K": [-10, -10, -10, -4], "900 K": [-17, -17, -16, -8]}}, "conductivity_over_relaxation_time_1e18_per_ohm_m_s": {"300 K": [260, 260, 260, 270], "600 K": [260, 260, 260, 270], "900 K": [260, 260, 260, 270]}, "conductivity_over_relaxation_time_by_axis_1e18_per_ohm_m_s": {"a": {"300 K": [480, 480, 480, 500], "600 K": [480, 480, 480, 490], "900 K": [470, 470, 480, 490]}, "b": {"300 K": [150, 150, 160, 160], "600 K": [150, 150, 160, 160], "900 K": [150, 150, 150, 160]}, "c": {"300 K": [140, 140, 140, 140], "600 K": [140, 140, 140, 140], "900 K": [150, 150, 150, 150]}}, "undoped_seebeck_coefficient_microvolt_per_K": {"300 K": 4, "600 K": 6, "900 K": 7}, "undoped_seebeck_coefficient_with_scattering_by_density_of_states_microvolt_per_K": {"300 K": 6, "600 K": 14, "900 K": 16}, "undoped_seebeck_coefficient_by_axis_microvolt_per_K": {"a": {"300 K": 5, "600 K": 8, "900 K": 9}, "b": {"300 K": 7, "600 K": 16, "900 K": 23}, "c": {"300 K": -3, "600 K": -10, "900 K": -17}}, "undoped_conductivity_over_relaxation_time_1e18_per_ohm_m_s": {"300 K": 260, "600 K": 260, "900 K": 260}, "undoped_conductivity_over_relaxation_time_by_axis_1e18_per_ohm_m_s": {"a": {"300 K": 480, "600 K": 480, "900 K": 470}, "b": {"300 K": 150, "600 K": 150, "900 K": 150}, "c": {"300 K": 140, "600 K": 140, "900 K": 150}}, "undoped_carriers_of_each_sign_per_cm3": {"300 K": 5.6e+21, "600 K": 5.6e+21, "900 K": 5.6e+21}, "fermi_level_below_the_valence_band_top_eV": {"300 K": [1.09, 1.09, 1.09, 1.15], "600 K": [1.09, 1.09, 1.1, 1.16], "900 K": [1.09, 1.09, 1.1, 1.16]}, "conductivity_mass_in_electron_masses": {"300 K": [1.2, 1.2, 1.2, 1.2], "600 K": [1.2, 1.2, 1.2, 1.2], "900 K": [1.2, 1.2, 1.2, 1.2]}, "seebeck_mass_in_electron_masses": {"300 K": [1.1, 1.1, 1.1, 1.0], "600 K": [0.96, 0.96, 0.96, 0.95], "900 K": [0.91, 0.91, 0.91, 0.9]}, "highest_power_factor_over_relaxation_time_1e10_W_per_m_K2_s": {"300 K": 0.37, "600 K": 0.9, "900 K": 1.3}, "doping_at_that_power_factor_per_cm3": {"300 K": 1e+17, "600 K": 2e+20, "900 K": 2e+20}, "seebeck_coefficient_at_that_power_factor_microvolt_per_K": {"300 K": 4, "600 K": 6, "900 K": 7}, "overlap_of_these_bands_eV": 1.96}, "structure": {"cell": {"a": 3.705, "b": 9.834, "c": 6.971}, "sites": [["Sc", "4c", 0, 0.049, 0.25], ["Pt", "8f", 0, 0.361, 0.0481], ["Si", "4c", 0, 0.7677, 0.25]], "relaxed_in": "r²SCAN", "starting_structure": "a calculated one from the Materials Project"}, "ground_state": {"method": "r²SCAN", "program": "dft", "energy_above_hull_meV_per_atom": 0, "magnetic_order": "none"}, "notes_on_the_results": {"notes": ["The undoped crystal's own electrons and holes change the coefficient by 10 μV/K or more up to 10²¹ per cm³ at 300 K, up to 10²¹ at 600 K and up to 10²¹ at 900 K, and the second set's often at heavier doping and lower temperature too. Those values hang on the overlap, and on giving electrons and holes the same relaxation time.", "The bands have an overlap of 1.96 eV, against an overlap of 2.12 eV without spin–orbit coupling. A narrow gap or an overlap can change much with the method, and these results with it.", "Within 0.3 eV of their top, the valence bands have maxima at the zone-boundary point k = (0, 0, 0.5) (one valley). Here k is in the reciprocal axes of the conventional cell. Valleys with a barrier of under 15 meV between them count as one.", "BoltzTraP2 interpolated the bands from 829 k-points that symmetry leaves distinct, and misses further points in and around the overlap by about 9 meV.", "If the real crystal has a gap, even HSE06 may leave it too narrow or closed, since the structure was relaxed without one, which can move the bonds that set it.", "The undoped values hang on the overlap, and the coefficient above all on the assumption that electrons and holes have the same relaxation time.", "The highest power factor is sought among the dopings of 10¹⁷ to 10²¹ per cm³ that give the coefficient the carriers' own sign, and leave the Fermi level within 0.5 eV of the overlap. At 300 K it is still rising at one of those limits. At 300, 600 and 900 K its coefficient is under 100 μV/K in size, so the carriers' own conduction of heat would leave a poor thermoelectric."]}, "run_times": {"this_property": ["r²SCAN+SOC single point with band energies, 4 runs (8 atoms, 432 k-points): from 18 s (bands at 66 k-points) to 40 s (bands at 271 k-points) on 16 vCPUs (AMD EPYC), summing to 2.0 min.", "BoltzTraP2, band interpolation and Boltzmann transport (8 atoms, 12 bands, 829 irreducible k-points): 27 s on 4 vCPUs (AMD EPYC).", "BoltzTraP2, band interpolation and search for valleys (8 atoms, 12 bands, 829 irreducible k-points): 20 s on 4 vCPUs (AMD EPYC).", "Together these used 36 vCPU-minutes."]}}